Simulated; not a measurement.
{"formula": "MoO3", "space_group": "Pna2_1", "property": "elastic stiffness", "method": {"name": "r²SCAN, from the stresses under small strains with the atoms relaxed, at 0 K", "program": "dft", "known_error": "In our tests of r²SCAN on semiconductors and insulators without moments, the bulk modulus was typically 6% from the measured one (167 crystals), and the shear modulus 4%, mostly too high (57)."}, "notes": ["The remaining notes are on the crystal's structure and ground state.", "The gap in r²SCAN is typically 20 to 30% too narrow, by our tests."], "caution": "Some of these results are doubtful; see the notes after them.", "values": {"bulk_modulus_GPa": null, "shear_modulus_GPa": null, "young_modulus_GPa": null, "poisson_ratio": null, "elastically_stable": null, "elastic_constants_GPa": null, "density_g_per_cm3": 4.41}, "measured": ["Measured on MoO3 (molybdite, Pnma): density 4.709 g/cm³ (X-ray density).", "Measured on MoO3 (Pnma): density 4.7 g/cm³ (given as relative density).", "Measured on MoO3 (Pnma): density 4.7 g/cm³ (298 K)."], "structure": {"cell": {"a": 5.587, "b": 5.423, "c": 7.164}, "sites": [["Mo", "4a", 0.0834, 0.006, 0], ["O", "4a", 0.0083, 0.9309, 0.2479], ["O", "4a", 0.1987, 0.2867, 0.4594], ["O", "4a", 0.2512, 0.7711, 0.5362]], "relaxed_in": "r²SCAN", "starting_structure": "a calculated one from the Alexandria database"}, "ground_state": {"method": "r²SCAN", "program": "dft", "energy_above_hull_meV_per_atom": 0, "magnetic_order": "none"}, "notes_on_the_results": {"notes": ["A strain of about 1% moves atoms by up to 0.40 Å, too far for the stresses to be taken as linear in it, so there are no reliable elastic constants. The crystal is very soft along that motion, or unstable. Atoms of the site O3, counting that element's sites in the structure's order, move furthest, one of them roughly along [110], under the strain ε₂ = +1%, ε₅ = −1.5% (x along a and y in the plane of a and b).", "A linear fit to the stresses all the same gives, in GPa, C₁₁ = 72.3, C₁₂ = −1.0, C₁₃ = 21.6, C₂₂ = 49.3, C₂₃ = 1.4, C₃₃ = 159, C₄₄ = 58.5, C₅₅ = 17.1, C₆₆ = 28.3 (atoms relaxed under strains of about 1%, x along a and y in the plane of a and b). Hill's mean of those gives a bulk modulus of 31.4 GPa and a shear modulus of 33.9 GPa. These numbers may be far off, and don't count as results."]}, "run_times": {"this_property": ["r²SCAN relaxation in a fixed cell for the elastic constants, 6 runs (16 atoms, 96 k-points): from 17 s (9 steps) to 30 s (5 steps) on 16 vCPUs, summing to 2.2 min."]}}